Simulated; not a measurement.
{"formula": "TiNi9Si2", "space_group": "P4/mmm", "property": "Bader charges", "method": {"name": "r²SCAN, with Bader's analysis of the density", "program": "our DFT code", "known_error": "In our tests on over 100 crystals, our DFT code's and VASP's mean charges of an element differed by 0.01 e in the median, and by about 0.3 e at most, in perchlorates, where our DFT code's match a calculation with all the electrons."}, "notes": ["Sites are numbered by element in the order of the structure's list, and are given only where an element's atoms differ by 0.05 e or more.", "A Bader charge is not an oxidation state: in a salt it's usually smaller, and in an alloy it also counts how the atoms share the space.", "Our own script averages the atoms' charges, and gives any maximum of the density on a bond between two like atoms of a non-metal or metalloid to those atoms.", "Electrons between the atoms, as in an electride, count as an atom's unless the density has a maximum there."], "structure": {"cell": {"a": 3.511, "c": 10.436}, "sites": [["Ti", "1a", 0, 0, 0], ["Ni", "1c", 0.5, 0.5, 0], ["Ni", "2e", 0, 0.5, 0.5], ["Ni", "2h", 0.5, 0.5, 0.3376], ["Ni", "4i", 0, 0.5, 0.1739], ["Si", "2g", 0, 0, 0.336]], "relaxed_in": "r²SCAN", "starting_structure": "a calculated one from the Alexandria database"}, "values": {"mean_charges_e": {"Ti": 1.45, "Ni": -0.26, "Si": 0.43}, "charges_of_unlike_sites_e": {"Ni1": -0.48, "Ni2": -0.16, "Ni3": -0.13, "Ni4": -0.31}, "mean_basin_volumes_Å3": {"Ti": 8.7, "Ni": 10.9, "Si": 10.9}}, "ground_state": {"method": "r²SCAN", "program": "our DFT code", "energy_above_hull_meV_per_atom": 6, "magnetic_order": "none"}, "run_times": {"this_property": ["Our DFT code, r²SCAN single point with Bader charges (12 atoms, 726 k-points): 58 s on 4 vCPUs (AMD EPYC)."]}}